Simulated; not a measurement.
{"formula": "MgFeSi2O6", "space_group": "C2/c", "property": "magnetic ordering temperature, exchange couplings and magnons", "method": {"name": "r²SCAN+U (U = 2.5 eV on Fe) fit to collinear orders' energies, with a classical Monte Carlo", "program": "The DFT code and UppASD 6.0.2", "known_error": "On oxides and fluorides with a U it was mostly too low, and came within a quarter of the measured ordering temperature for 7 of 9 in our first test but only 1 of 11 in a second, where it gave 0.1 to 2 times the measured one, and it was far too high for a ferromagnetic iodide."}, "notes": ["The couplings are from the energies of collinear orders, with the relaxed crystal held. 15 runs were made, in cells of up to 40 atoms. The k-meshes have 24 to 45 points.", "The magnons are from linear spin-wave theory without anisotropy.", "The Curie–Weiss temperature is much rougher than an ordering temperature, and can have the wrong sign where couplings compete.", "A coupling's neighbours are the number of such pairs that an atom of its first site has, on average.", "With the same couplings, quantum spins S would have mean-field and Curie–Weiss temperatures (S + 1)/S times as large as these classical ones.", "With a U the couplings and magnons may still be too strong. Classical spins order too low, which can hide that in the temperature.", "The remaining notes are on the crystal's structure and ground state.", "In our tests on oxides, the gap in r²SCAN with a U missed measured ones by 0.5 eV on average, and was about as often too wide as too narrow.", "r²SCAN+U can choose the wrong magnetic order, or give one to a crystal that really has none."], "caution": "The crystal's structure or ground state is in some doubt; see the notes after the results.", "values": {"neel_temperature_K": 13, "mean_field_temperature_K": 30, "curie_weiss_temperature_K": 24, "model_keeps_the_order": true, "magnon_bandwidth_meV": 7.4, "fastest_magnon_speed_km_per_s": 0.51, "slowest_magnon_speed_km_per_s": 0.29, "mean_spins_with_what_they_induce_μB": {"Fe": 4.0}, "chief_couplings": [{"pair": "Fe–Fe", "distance_Å": 3.18, "neighbours": 2, "spins": "parallel", "J_meV": 3.5}, {"pair": "Fe–Fe", "distance_Å": 5.46, "neighbours": 2, "spins": "opposed", "J_meV": -0.17}, {"pair": "Fe–Fe", "distance_Å": 6.71, "neighbours": 4, "spins": "opposed", "J_meV": -0.13}]}, "structure": {"cell": {"a": 10.073, "b": 8.881, "c": 5.358, "beta": 112.02}, "sites": [["Mg", "4e", 0, 0.2614, 0.25], ["Fe", "4e", 0, 0.9031, 0.25], ["Si", "8f", 0.2063, 0.4117, 0.6959], ["O", "8f", 0.1184, 0.2582, 0.6494], ["O", "8f", 0.121, 0.096, 0.1765], ["O", "8f", 0.1523, 0.5288, 0.8779]], "relaxed_in": "r²SCAN+U (U = 2.5 eV on Fe)", "starting_structure": "a calculated one from the Materials Project"}, "ground_state": {"method": "r²SCAN+U", "program": "dft", "energy_above_hull_meV_per_atom": 32, "magnetic_order": "antiferromagnetic"}, "notes_on_the_results": {"notes": ["They are fitted to E = −Σ J e·e over pairs of unit vectors, so a positive J favours parallel spins. There are 6 couplings, out to 7.3 Å, which take in those of longer bonds. Of the couplings, 3 are too small to tell from none, and taken as none. The fit misses the energies by 0.03 meV per spin, where those energies span 7.5 meV per spin.", "All of one atom's couplings add up to: Fe +7.86 meV. In such a sum each counts as positive where it favours this order. In the model, parallel spins lie 0.87 meV per spin above this order, with the structure held.", "In the model this order is stable against every small turn, so no spiral, canting or other order lies lower.", "The remaining notes are on the crystal's structure and ground state.", "The crystal's relaxation moved far from the starting structure.", "The crystal lies 32 meV per atom above another structure of this formula, one from the Materials Project in space group Pbca."]}, "run_times": {"this_property": ["r²SCAN+U single point, 13 runs (40 atoms, spin-polarised): from 11 s (24 k-points) to 22 s (30 k-points) on 16 vCPUs (AMD EPYC), summing to 3.9 min.", "r²SCAN+U single point, 2 runs (20 atoms, 45 k-points, spin-polarised): 11 to 20 s each on 4 vCPUs (AMD EPYC).", "UppASD, classical Heisenberg Monte Carlo temperature scan with the model's ground state and spin waves (4 spins and 16 couplings per cell, supercells of some thousands of spins): 27 s on 16 vCPUs (AMD EPYC).", "Together these used 71 vCPU-minutes."]}}